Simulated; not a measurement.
{"material": "amorphous Si₂₂As₈Te₇₀", "family": "selector and phase-change alloys", "design": {"base": "Te", "second": "Si", "second_percent": 22, "third": "As", "third_percent": 8, "fourth": null, "fourth_percent": 0}, "nominal_atomic_percent": {"As": 8.0, "Si": 22.0, "Te": 70.0}, "method": "One cell of this glass, which learned potentials quenched from the melt and DFT then relaxed. One cell's values scatter about the glass's. The melts were cooled under a load, which was chosen to bring six trial glasses near their measured densities. So fast a quench leaves more disorder than a real glass has, and the composition may really crystallise or unmix. VASP then calculated the cells in r²SCAN+rVV10 at one k-point, without spin. A cell counts as relaxed if no force is over 0.15 eV/Å. A learned potential proposes how the ions follow a strain or a field, and directions in which it slides are pinned. That can leave one cell's modulus a fifth too high. The moduli are Voigt's averages, an upper bound. Neighbours are counted within 0.4 Å of the sum of their covalent radii but not across four-membered rings, and their means are over the atoms. The mean bond length averages each kind of bond's median. The formation energy is from the elements' crystals and molecules, whose runs had their own cutoff and k-meshes, with no correction. The electrons' responses are plain r²SCAN's. The spectrum is of independent electrons on a finer mesh, with the empty bands raised by HSE06's shift. Tauc's line is fitted where α is 100,000 to 400,000 per cm. The index is at 1550 nm, from that spectrum alone. The index leaves out the defects' absorption, below the Tauc gap or under 0.25 eV in r²SCAN. A nearly gapless cell's index can be a fifth from the others'.", "check_against_measurements": {"summary": "Against measurements on chalcogenide films and glasses, this method's mean error, and its root-mean-square error in a change, were: density 3% low and 4% (32 cases, and 1 with no value); Young's modulus 14% low and 20% (32 cases); index 7% high and 11% (18 cases); dielectric constant κ 4% high and 24% (8 cases, and 2 with no value); Tauc gap 22% low and 29% (27 cases). Over amorphous materials of all sorts, they were 1% high and 2% for 50 bond lengths, and 1% high and 13% for 53 coordination numbers. Between like materials the Tauc gap did no better than predicting no change. There were too few cases to judge dielectric constant κ. No formation energy or thermal conductivity was compared.", "properties": {"density": {"bar": "met", "least_change_taken_as_resolved": "10%"}, "Young's modulus": {"bar": "missed, with an error in a change of 20%, against a bar of 13% and 44% for predicting no change", "least_change_taken_as_resolved": "22%"}, "refractive index": {"bar": "missed, with an error in a change of 11%, against a bar of 3.5% and 22% for predicting no change", "least_change_taken_as_resolved": "13%"}, "mean bond length": {"bar": "missed, with an error in a change of 2.7% among films, against a bar of 2% and 22% for predicting no change", "least_change_taken_as_resolved": "4%"}, "mean coordination number": {"bar": "missed, with an error in a change of 13% (15% among films), against a bar of 10% and 69% for predicting no change", "least_change_taken_as_resolved": "17%"}}, "failed": {"Tauc gap, between like materials": "an error in a change of 29%, against a bar of 9% and 24% for predicting no change"}}, "atoms_in_the_cell": {"As": 8, "Si": 22, "Te": 70}, "density_g_per_cm3": 4.767, "youngs_modulus_gpa": 18.166, "mean_coordination": 2.52, "mean_bond_length_angstrom": 2.598, "formation_energy_ev_per_atom": 0.05, "bulk_modulus_gpa": 14.602, "shear_modulus_gpa": 7.027, "failures": [], "structure_from_the_learned_potential": {"cubic_cell_side_angstrom": 15.093, "positions_angstrom": {"As": [[11.372, 7.359, 13.318], [2.341, 2.41, 0.797], [6.262, 2.064, 1.623], [3.492, 11.196, 2.087], [1.762, 11.727, 0.375], [9.745, 7.255, 6.443], [14.662, 14.689, 5.049], [2.56, 1.794, 3.216]], "Si": [[10.581, 3.358, 2.172], [7.065, 14.416, 9.086], [4.892, 1.364, 3.449], [2.825, 4.099, 3.726], [12.711, 14.953, 7.877], [13.874, 3.556, 3.739], [14.51, 12.145, 9.864], [10.035, 10.309, 4.434], [1.614, 10.128, 7.921], [9.159, 11.818, 0.572], [6.735, 5.71, 7.736], [7.489, 9.348, 13.264], [4.53, 1.782, 15.077], [1.849, 0.284, 14.891], [0.969, 5.729, 9.988], [3.254, 8.951, 1.378], [9.995, 7.77, 11.416], [12.783, 6.358, 11.653], [4.192, 4.165, 5.634], [0.123, 10.332, 1.466], [8.039, 6.611, 10.936], [2.249, 11.39, 4.169]], "Te": [[4.121, 14.53, 14.215], [4.963, 7.572, 2.566], [12.871, 10.263, 0.517], [12.662, 3.888, 12.209], [5.438, 10.881, 13.334], [6.839, 12.838, 0.393], [3.972, 5.126, 1.667], [8.325, 8.449, 4.144], [7.899, 5.825, 0.319], [2.909, 3.696, 7.708], [8.876, 4.848, 6.664], [5.883, 2.309, 5.535], [5.133, 0.74, 9.923], [13.491, 2.807, 9.633], [0.561, 0.421, 12.786], [10.739, 1.449, 8.346], [8.524, 1.985, 13.841], [5.206, 13.947, 3.684], [2.889, 6.681, 8.657], [12.362, 13.581, 5.826], [12.869, 14.024, 10.225], [10.508, 13.096, 13.982], [8.269, 4.173, 10.58], [14.853, 11.31, 3.786], [9.782, 11.116, 6.803], [5.823, 12.26, 8.65], [13.293, 1.02, 14.193], [0.861, 13.882, 1.581], [10.09, 4.997, 13.836], [5.289, 6.426, 5.819], [10.441, 1.298, 0.661], [14.551, 8.858, 7.493], [2.822, 13.55, 5.279], [12.154, 9.154, 3.937], [5.142, 3.396, 13.208], [11.803, 6.523, 5.008], [3.452, 8.975, 13.952], [14.898, 1.043, 7.309], [5.696, 3.972, 9.25], [2.848, 4.901, 13.106], [14.062, 1.187, 2.979], [0.04, 7.354, 11.677], [7.197, 7.888, 8.89], [6.409, 7.105, 12.78], [8.662, 4.795, 2.807], [2.79, 9.441, 5.729], [10.508, 1.925, 4.273], [14.233, 5.146, 8.304], [12.755, 4.595, 1.734], [12.264, 3.485, 5.731], [13.02, 13.505, 0.139], [8.45, 0.089, 7.1], [1.202, 12.619, 8.155], [6.09, 9.873, 5.192], [7.446, 12.329, 5.789], [7.628, 14.926, 2.178], [13.22, 10.155, 12.794], [10.14, 12.336, 2.88], [8.787, 9.307, 0.377], [4.49, 13.312, 10.928], [9.734, 1.083, 11.461], [2.984, 9.338, 9.832], [8.619, 13.734, 10.969], [0.436, 11.544, 12.092], [11.482, 6.962, 9.539], [9.029, 10.124, 11.411], [0.614, 5.14, 4.449], [12.905, 10.324, 9.178], [1.542, 3.534, 11.093], [0.948, 7.948, 1.456]]}}, "structure_relaxed_by_dft": {"cubic_cell_side_angstrom": 15.234, "positions_angstrom": {"As": [[11.45, 7.415, 13.437], [2.415, 2.44, 0.763], [6.365, 2.03, 1.535], [3.502, 11.362, 2.133], [1.73, 11.867, 0.467], [9.812, 7.316, 6.495], [14.817, 14.858, 5.156], [2.649, 1.843, 3.181]], "Si": [[10.717, 3.466, 2.175], [7.184, 14.502, 9.21], [4.986, 1.415, 3.398], [2.878, 4.146, 3.742], [12.787, 15.05, 7.981], [14.024, 3.643, 3.804], [14.634, 12.198, 9.932], [10.172, 10.359, 4.386], [1.7, 10.276, 8.001], [9.187, 11.875, 0.503], [6.798, 5.72, 7.809], [7.45, 9.418, 13.4], [4.584, 1.782, 15.178], [1.861, 0.307, 15.02], [0.961, 5.715, 10.019], [3.199, 9.076, 1.508], [10.038, 7.854, 11.55], [12.852, 6.41, 11.739], [4.236, 4.209, 5.67], [0.087, 10.535, 1.636], [8.085, 6.664, 11.081], [2.309, 11.659, 4.246]], "Te": [[4.114, 14.691, 14.277], [4.951, 7.668, 2.623], [12.983, 10.528, 0.632], [12.722, 3.922, 12.275], [5.302, 10.841, 13.439], [6.824, 12.835, 0.273], [3.947, 5.239, 1.685], [8.456, 8.459, 4.11], [7.962, 5.866, 0.264], [2.995, 3.694, 7.751], [8.953, 4.898, 6.71], [5.938, 2.348, 5.524], [5.234, 0.62, 10.106], [13.508, 2.908, 9.716], [0.512, 0.437, 12.942], [10.814, 1.445, 8.403], [8.681, 1.986, 13.966], [5.267, 14.126, 3.667], [2.916, 6.718, 8.748], [12.492, 13.715, 5.888], [12.973, 14.072, 10.309], [10.636, 13.144, 14.1], [8.279, 4.222, 10.722], [15.02, 11.568, 3.95], [9.865, 11.195, 6.751], [5.924, 12.379, 8.608], [13.4, 1.105, 14.34], [0.873, 14.084, 1.613], [10.116, 5.076, 13.909], [5.362, 6.469, 5.872], [10.563, 1.376, 0.716], [14.816, 8.998, 7.448], [2.88, 13.854, 5.329], [12.426, 9.337, 4.311], [5.23, 3.453, 13.355], [11.847, 6.64, 5.004], [3.315, 8.978, 14.214], [14.981, 1.006, 7.43], [5.782, 3.919, 9.27], [2.853, 4.815, 13.162], [14.314, 1.266, 3.069], [0.016, 7.319, 11.764], [7.264, 7.892, 9.004], [6.396, 7.164, 12.9], [8.768, 4.875, 2.789], [2.959, 9.74, 5.807], [10.701, 1.939, 4.208], [14.276, 5.217, 8.387], [12.918, 4.714, 1.786], [12.34, 3.539, 5.744], [13.121, 13.711, 0.135], [8.544, 0.142, 7.214], [1.266, 12.754, 8.301], [6.276, 9.98, 5.134], [7.551, 12.449, 5.807], [7.632, 14.964, 1.967], [13.679, 9.948, 13.208], [10.153, 12.375, 2.823], [8.797, 9.347, 0.354], [4.67, 13.277, 11.038], [9.851, 1.096, 11.59], [2.984, 9.339, 9.913], [8.787, 13.844, 11.073], [0.437, 11.6, 12.172], [11.534, 7.075, 9.654], [9.018, 10.207, 11.567], [0.674, 5.102, 4.632], [13.061, 10.465, 9.031], [1.431, 3.503, 11.182], [0.871, 8.132, 1.781]]}}, "run_times": ["melt and quench on a learned NEP in LAMMPS, and an anneal on PET-MAD-S 1.6, 6 runs (100 atoms): 736 to 1,353 s each on 4 vCPUs (AMD EPYC).", "r²SCAN+rVV10 relaxation in VASP, 6 runs (100 atoms): 618 to 2,383 s each on 16 vCPUs (AMD EPYC, Intel Xeon).", "r²SCAN response to a field in VASP, with no result, 2 runs: 90 to 13,207 s each on 16 vCPUs (AMD EPYC, Intel Xeon).", "r²SCAN+rVV10 elastic constants in VASP, 6 runs (100 atoms): 852 to 1,643 s each on 16 vCPUs (AMD EPYC, Intel Xeon).", "HSE06 levels in VASP, 4 runs (100 atoms): 161 to 282 s each on 16 vCPUs (AMD EPYC, Intel Xeon).", "r²SCAN optical spectrum in VASP, 4 runs (100 atoms): 482 to 1,272 s each on 16 vCPUs (AMD EPYC, Intel Xeon).", "r²SCAN response to a field in VASP, 2 runs (100 atoms): 1,967 to 2,248 s each on 16 vCPUs (Intel Xeon).", "r²SCAN+rVV10 force constants in VASP, 2 runs (100 atoms): 687 to 1,129 s each on 16 vCPUs (AMD EPYC)."]}